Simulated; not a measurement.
{"property": "core-level binding energies and their shifts (XPS)", "surface": "W(110), with half a layer of O in threefold hollows (2×1)", "species": "HCOOH (formic acid), after a reaction on the surface. It is split into CH2O (bonded to the surface's W) and O (bonded to the surface's W). Within the adsorbate 1 C–O bond opened.", "structure_from": "r²SCAN+rVV10 in our DFT code relaxed it, after a search with a learned potential. That search was for the whole adsorbate and met this product on the way, so other products may lie lower, and the barrier to it wasn't calculated. In that functional it lies at -2.22 eV from the clean slab and the free adsorbate.", "series": ["Core levels of the products of the adsorption of the carboxylic acids, RCOOH, on W(110), with half a layer of O in threefold hollows (2×1), changing the group R", "Core levels of the products of the adsorption of HCOOH on metals with adsorbed O, changing the metal, with its usual cover of O"], "slab": "The slab was cut from the bulk crystal, with 4 atomic layers. The lowest 2 are held at the bulk's places. Here its cell has 64 W, 10 O, C and 2 H in all, on 1.13 nm², which makes 0.88 of the added species per nm².", "definition": "A binding energy is the energy that takes one electron out of that atom's core shell, with the other electrons relaxed and the nuclei held, as in the main line of an X-ray photoelectron spectrum (XPS). It counts from the Fermi level. For a shift from a gas, the clean face's work function is added. A shift is this line less the other, so that a positive one is a higher binding energy. Its initial-state part is the change in the depth of the shell's Kohn–Sham level without a hole, and its final-state part is the rest, which is negative where the hole is better screened. Satellites, multiplets and vibrations are left out.", "method": "Plane-wave PAW DFT in VASP 6.6.1, in r²SCAN, RPBE and PBEsol, all on that one structure, with a cutoff of 450 eV, real-space projectors, Gaussian smearing of 0.15 eV, a Γ-centred 3×3 mesh, and the Coulomb kernel cut off across the vacuum. The PAW files are W_sv_GW, O, C and H. Each energy is the difference of two self-consistent total energies, with and without the hole (ΔSCF). The hole is spherical and has no spin, and the rest of the core is frozen. The runs have no spin. The electron goes to the Fermi level. Our own classical correction, for a charge and its mirror image with the calculated dipole, takes out the repulsion of the hole's periodic images. Charges are Bader's, from critic2, and count the hole's own. They're only a rough guide to a shift, since a hole makes its atom's basin swell, and the border between two atoms of one element moves easily. So a species' gain of Bader electrons overstates what the hole draws from the slab, most of all where its atom is bonded to the surface. A bond here is a distance within about 0.4 Å of the sum of two covalent radii.", "scale": "The calculation gives only differences, so each functional is made to match one measured line of each element, which no shift depends on: O 1s at 539.9 eV in H2O gas (as given by Ozaki et al., 2016); C 1s at 290.84 eV in CH4 gas (as given by Wang and Chong, 2025); W 4f7/2 at 31.4 eV from the Fermi level in tungsten (as given by the X-Ray Data Booklet).", "known_errors": "Our lab check was on faces of metals, clean and with atoms or small molecules. r²SCAN missed 19 measured shifts of the substrate's own top atoms by 0.07 eV on average, or 20% of their mean size (RPBE by 0.06 eV and PBEsol by 0.06 eV), and by 0.1 at most, and had the right sign in 15 of the 15 of 0.2 eV or more. It missed 34 binding energies by 0.20 eV on average, or 0.05% (RPBE by 0.26 eV and PBEsol by 0.27 eV), and by 0.7 at most. In a change of those from one species or surface to another it missed by 0.29 eV, or 23% of the changes' mean size. That met our own marks. It had no case like this one, with such a species on this sort of substrate, so these values' errors may be larger. On the molecules by which we chose the PAW files, r²SCAN's shifts differed on average from those of all-electron PySCF, whose whole core relaxes, by 0.03 eV for O (2%; 8 molecules; 0.05 eV in the final-state part alone), 0.05 eV for C (1%; 10 molecules; 0.03 eV in the final-state part alone) and 0.07 eV for W (1%; 4 molecules; 0.03 eV in the final-state part alone). In tests on Al, Cu or Ru, a line moved by 0.02 eV on average and 0.07 at most with the holes twice as far apart, at the same coverage (6 holes, in PBEsol); by 0.01 eV on average and 0.02 at most with a finer k-mesh (6 holes, in PBEsol); by 0.04 eV on average and 0.14 at most with a cutoff of 600 eV and exact projectors (6 holes, in r²SCAN). At the top of a tall species the holes' distance moved one by 0.11 eV. No thicker slab of a metal was tested. No shift of a surface species from a free molecule was checked against measurements, and such a one also has the error of the face's vacuum level. The lines are for this coverage, and include the field of the species in the other cells. In three PBEsol tests outside metals, a quarter of the coverage moved a line by 0.14 to 0.37 eV, or 14 to 27% of the species' change to the vacuum level. A line also depends on its structure: bonds 0.02 Å shorter moved one molecule's Hf 4f by 0.22 eV.", "substrate": {"about": "Its own lines are of a hole in a supercell of 64 atoms of the bulk crystal, at the slab's calculated lattice. The scales' crystals have lattices of their own, so even a pure metal's line can differ a little from the one that sets its scale.", "binding_energy_eV": {"W 4f7/2": {"r²SCAN": 31.39, "RPBE": 31.39, "PBEsol": 31.39}}, "clean_face's_work_function_eV": {"r²SCAN": 5.08, "RPBE": 4.87, "PBEsol": 5.15}, "work_function_with_the_species_in_r²SCAN_eV": 5.21}, "lines": [{"line": "O 1s", "atom": "O1", "which_is": "O, bonded to 3 W of the surface", "atoms_like_it_with_itself": 1, "bond_lengths_ang": {"surface W": [2.0, 2.07, 2.08]}, "height_over_the_clean_face's_outermost_heavy_atom_ang": 0.1, "binding_energy_eV": {"r²SCAN": 530.31, "RPBE": 530.4, "PBEsol": 530.59}, "shifts": [{"from": "free HCOOH's O bonded to C", "eV": {"r²SCAN": -3.49, "RPBE": -3.53, "PBEsol": -3.23}, "initial-state_part_in_r²SCAN_eV": 1.32, "final-state_part_in_r²SCAN_eV": -4.81}], "in_r²SCAN": {"bader_charge_without_and_with_the_hole_e": [-1.09, -0.75], "species'_gain_of_bader_electrons_with_the_hole": 0.67, "correction_for_the_hole's_images_already_included_eV": 0.0}}, {"line": "C 1s", "atom": "C2", "which_is": "C in CH2O, bonded to H and O, and to W of the surface", "atoms_like_it_with_itself": 1, "bond_lengths_ang": {"H": [1.09], "O": [1.32], "surface W": [2.1]}, "height_over_the_clean_face's_outermost_heavy_atom_ang": 0.9, "binding_energy_eV": {"r²SCAN": 284.29, "RPBE": 284.31, "PBEsol": 284.48}, "shifts": [{"from": "free HCOOH's C bonded to H and 2 O", "eV": {"r²SCAN": -6.36, "RPBE": -6.25, "PBEsol": -5.96}, "initial-state_part_in_r²SCAN_eV": -1.12, "final-state_part_in_r²SCAN_eV": -5.24}], "in_r²SCAN": {"bader_charge_without_and_with_the_hole_e": [0.22, -0.54], "species'_gain_of_bader_electrons_with_the_hole": 1.02, "correction_for_the_hole's_images_already_included_eV": 0.0}}, {"line": "O 1s", "atom": "O3", "which_is": "O in CH2O, bonded to H and C", "atoms_like_it_with_itself": 1, "bond_lengths_ang": {"H": [0.98], "C": [1.32]}, "hydrogen_bonds": ["donated to O, 1.80 Å from the H"], "height_over_the_clean_face's_outermost_heavy_atom_ang": 1.9, "binding_energy_eV": {"r²SCAN": 532.11, "RPBE": 532.18, "PBEsol": 532.2}, "shifts": [{"from": "free HCOOH's O bonded to H and C", "eV": {"r²SCAN": -3.56, "RPBE": -3.6, "PBEsol": -3.41}, "initial-state_part_in_r²SCAN_eV": 0.09, "final-state_part_in_r²SCAN_eV": -3.65}], "in_r²SCAN": {"bader_charge_without_and_with_the_hole_e": [-1.22, null], "species'_gain_of_bader_electrons_with_the_hole": 0.77, "correction_for_the_hole's_images_already_included_eV": -0.03}}, {"line": "W 4f7/2", "atom": "W4", "which_is": "surface W bonded to O and 10 W, and to O of the species", "atoms_like_it_with_itself": 2, "bond_lengths_ang": {"O": [2.05], "W": "2.66 to 3.17", "species O": [2.0]}, "height_over_the_clean_face's_outermost_heavy_atom_ang": -1.2, "binding_energy_eV": {"r²SCAN": 31.71, "RPBE": 31.67, "PBEsol": 31.66}, "shifts": [{"from": "the substrate's own line", "eV": {"r²SCAN": 0.32, "RPBE": 0.28, "PBEsol": 0.27}, "initial-state_part_in_r²SCAN_eV": 0.42, "final-state_part_in_r²SCAN_eV": -0.1}], "in_r²SCAN": {"bader_charge_without_and_with_the_hole_e": [0.76, 0.21], "range_of_the_like_atoms'_initial-state_shifts_from_this_one_eV": [0.0, 0.17], "correction_for_the_hole's_images_already_included_eV": 0.0}}, {"line": "W 4f7/2", "atom": "W5", "which_is": "surface W bonded to O and 10 W, and to C of the species", "atoms_like_it_with_itself": 1, "bond_lengths_ang": {"O": [2.16], "W": "2.61 to 3.25", "species C": [2.1]}, "height_over_the_clean_face's_outermost_heavy_atom_ang": -1.1, "binding_energy_eV": {"r²SCAN": 31.32, "RPBE": 31.31, "PBEsol": 31.3}, "shifts": [{"from": "the substrate's own line", "eV": {"r²SCAN": -0.07, "RPBE": -0.08, "PBEsol": -0.09}, "initial-state_part_in_r²SCAN_eV": -0.02, "final-state_part_in_r²SCAN_eV": -0.05}], "in_r²SCAN": {"bader_charge_without_and_with_the_hole_e": [0.6, 0.01], "correction_for_the_hole's_images_already_included_eV": 0.0}}, {"line": "W 4f7/2", "atom": "W6", "which_is": "surface W bonded to 2 O and 10 W, and to O of the species", "atoms_like_it_with_itself": 1, "bond_lengths_ang": {"O": [2.04, 2.07], "W": "2.66 to 3.19", "species O": [2.08]}, "height_over_the_clean_face's_outermost_heavy_atom_ang": -1.1, "binding_energy_eV": {"r²SCAN": 32.09, "RPBE": 32.03, "PBEsol": 32.01}, "shifts": [{"from": "the substrate's own line", "eV": {"r²SCAN": 0.7, "RPBE": 0.64, "PBEsol": 0.62}, "initial-state_part_in_r²SCAN_eV": 0.78, "final-state_part_in_r²SCAN_eV": -0.08}], "in_r²SCAN": {"bader_charge_without_and_with_the_hole_e": [0.98, 0.44], "correction_for_the_hole's_images_already_included_eV": 0.0}}], "agreement_of_the_functionals": {"shifts_whose_sign_they_agree_on": 5, "shifts_whose_sign_they_disagree_on": 0, "other_shifts_within_0.1_eV_of_zero_in_one_or_more": 1, "their_mean_span": "0.17 eV, or 7% of the shifts' mean size"}, "clean_face's_top_atoms'_binding_energies_in_r²SCAN_eV": ["O bonded to 3 W, 0.0 Å deep: 530.49", "W bonded to 2 O and 10 W, 1.1 Å deep: 31.77", "W bonded to O and 10 W, 1.2 Å deep: 31.50", "W bonded to 14 W, 3.4 Å deep: 31.40"], "structure": {"about": "In Å, with z along the outward normal. The atoms with lines are numbered, and the rest of the species and the slab's nearest atoms follow.", "cell_ang": [[10.951, 0.0, 0.0], [-3.65, 10.325, 0.0], [0.0, 0.0, 20.0]], "atoms": ["O1 0.00 0.00 0.00", "C2 -0.99 3.47 0.81", "O3 -0.23 3.76 1.85", "W4 1.25 -0.95 -1.25", "W5 -0.66 4.18 -1.14", "W6 -1.41 -0.98 -1.18", "H 0.49 4.35 1.53", "H -1.81 2.84 1.17", "O 0.92 5.15 -0.02", "O -2.83 -0.02 -0.07", "O 2.70 -0.08 -0.07", "W 0.23 1.70 -1.16", "O -1.90 -2.65 -0.06", "O -3.77 2.52 -0.07", "W -3.27 4.18 -1.21", "W 2.14 -3.45 -1.26", "W 2.20 0.34 -3.41", "W 0.38 -2.26 -3.47", "W -0.50 -3.57 -1.21", "W -0.53 0.33 -3.44", "O 1.81 2.52 -0.03", "W -1.44 2.91 -3.46", "W -2.35 -2.25 -3.44", "W -2.42 1.61 -1.27", "W 4.07 -1.00 -1.22", "W -4.24 -0.87 -1.27", "W 0.41 5.51 -3.44", "W 2.22 4.16 -1.22", "O 3.59 -2.66 -0.07", "W -3.34 -3.45 -1.28", "W -2.34 5.49 -3.45", "W 3.14 1.58 -1.22"]}, "run_times": ["the ground state of a slab in VASP, in PBEsol and then RPBE and then r²SCAN (77 atoms): 5,390 s on 16 vCPUs (Intel Xeon).", "a core hole of a slab in VASP, in PBEsol and then RPBE and then r²SCAN, 6 runs (77 atoms): 3,247 to 5,048 s each on 16 vCPUs (AMD EPYC, Intel Xeon)."]}